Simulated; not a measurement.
{"formula": "Sc4IrPt3", "space_group": "Pmmm", "property": "orbital make-up of the electronic states", "method": {"name": "r²SCAN, with Löwdin's projections of the states", "program": "our DFT code", "known_error": "In our tests on 61 crystals, our DFT code and VASP agreed within 0.05 eV on a centre and 1 point on a share nine times in ten, but another choice of orbitals often changes a share by 10 to 60% of itself, and typically moves a centre by 0.1 eV, or by 0.3 for an early metal's d and 0.7 for a metal's p."}, "notes": ["Our DFT code projects the states on free atoms' orbitals, made orthogonal by Löwdin's method, and our own script averages over energy, so counts and shares are approximate.", "A shell's centre is the mean energy of the middle 80% of its filled states, over all its element's atoms, and its marks are the means around their 10% and 90% points. Its count includes its share of the bonds, so a formally empty shell has one too.", "Energies are from the Fermi level, and states are counted down to −12 eV, or −17 for Sc 3d. A shell may have gaps between its marks, so its centre is a mean and needn't be a level. Weight in a distant band can pull a mark far out, and the centre too.", "Densities of states are of both spins, and are converged to about 5%, except beside narrow peaks and in dips. Those at the Fermi level are averaged over about 0.1 eV, so beside a steep edge they take in its tail.", "The rest of the states lies in shells that aren't named, such as most elements' outer s, or in no orbital, as between the atoms. Most metals' empty p shells aren't projected on, so their neighbours' counts and shares take in part of that weight.", "The d shell of Sc is wide enough to take in part of the neighbours' states, so its weight in the filled states and at the Fermi level can be too high.", "These states are calculated without spin–orbit coupling, which would split Ir 5d and Pt 5d."], "values": {"filled_shells": {"Sc 3d": {"electrons_per_atom": 1.8, "centre_eV": -3.12, "lower_mark_eV": -5.2, "upper_mark_eV": -0.5}, "Ir 5d": {"electrons_per_atom": 8.1, "centre_eV": -3.02, "lower_mark_eV": -4.5, "upper_mark_eV": -1.8}, "Pt 5d": {"electrons_per_atom": 9.0, "centre_eV": -3.86, "lower_mark_eV": -5.0, "upper_mark_eV": -2.3}}, "states_at_the_fermi_level_per_eV_per_atom": 0.49, "mean_states_per_eV_per_atom_in_ranges_from_the_fermi_level": {"−1.5 to 0 eV": 0.39, "−0.3 to 0 eV": 0.47, "0 to 0.3 eV": 0.55, "0 to 1.5 eV": 0.92}, "shares_at_the_fermi_level_percent": {"Sc 3d": 41, "Pt 5d": 21, "Ir 5d": 6, "the rest": 32}, "states_at_the_fermi_level_per_eV_per_atom_of_its_element": {"Sc 3d": 0.41, "Ir 5d": 0.25, "Pt 5d": 0.27}}, "structure": {"cell": {"a": 3.198, "b": 4.669, "c": 9.34}, "sites": [["Sc", "1a", 0, 0, 0], ["Sc", "1c", 0, 0, 0.5], ["Sc", "2r", 0, 0.5, 0.2459], ["Ir", "1f", 0.5, 0.5, 0], ["Pt", "1h", 0.5, 0.5, 0.5], ["Pt", "2s", 0.5, 0, 0.2478]], "relaxed_in": "r²SCAN", "starting_structure": "a calculated one from the Alexandria database"}, "ground_state": {"method": "r²SCAN", "program": "our DFT code", "energy_above_hull_meV_per_atom": 21, "magnetic_order": "none"}, "notes_on_the_results": {"notes": ["Within 1.5 eV of the Fermi level the density of states, per eV and atom and averaged over about 0.1 eV, is highest (1.62) at the upper end of that range. Within 1.5 eV of the Fermi level it is lowest (0.29) at −1.00 eV."]}, "run_times": {"this_property": ["Our DFT code, r²SCAN single point with density of states (8 atoms, 352 k-points, 2,058-point k-mesh for the density of states): 19 s on 16 vCPUs (AMD EPYC)."]}}